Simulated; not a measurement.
{"material": "amorphous Nb₀.₆Si₀.₄O₂.₃ on 4H-SiC", "family": "amorphous insulators on GaN and silicon carbide", "design": {"channel": "4H-SiC", "host": "Nb", "guest": "Si", "share": 0.4, "nitrogen": 0}, "what": "one cell of amorphous Nb₀.₆Si₀.₄O₂.₃", "formula": "Nb18O69Si12", "method": "Quenched from the melt with the learned potential PET-MAD, which also gave the vibrations, and relaxed with its cell in r²SCAN (our DFT code). The gap with vibrations is from one snapshot, so its difference from the gap at rest is noisy. A gap is at Γ. It passes over one filled level for every 20 anions, and up to as many empty ones that are spread over fewer than ten atoms. The number of empty levels that are passed over is 0 in r²SCAN, 0 in HSE06, and in dielectric-dependent PBE0 0 at rest and 1 in the snapshot. So those four gaps may not all end on the same level. With no empty level passed over in each, and the same filled ones, the gaps would be 3.55, 4.61, 6.08 and 5.90 eV. Our DFT code is version 0.2.0, and VASP is version 6.6.1, in our patched build r10. PET-MAD gives forces in two ways, as the gradient of its energy and by a quicker direct prediction, which needn't agree with it. This cell was quenched with the gradient, and the glasses in the method's own check against measurements with the direct forces. The optical permittivity is from r²SCAN in VASP.", "check_against_measurements": {"summary": "Barriers for holes were compared with 18 photoemission values from three groups, mostly of simple oxides on GaN. A change of insulator within one group's values was 0.63 eV off, against 1.03 eV for predicting no change, but among the metal oxides alone it was hardly better than predicting no change. Barriers for electrons failed the same check (1.6 eV off, no better than no change), and oxynitrides, the interface's own dipole and the other properties are unchecked.", "properties": {"barrier for holes": {"bar": "missed, with an error in a change of 0.63 eV, where 0.5 was allowed and predicting no change gives 1.03", "least_change_taken_as_resolved": "0.65 eV"}}, "failed": {"barrier for electrons": "an error in a change of 1.63 eV, against a bar of 0.50 and 1.60 for predicting no change"}}, "known_limit": "Against 12 measured cases on GaN and SiC, ten of this method's conduction edges were within about 0.8 eV, as often high as low. MgO's was about 3 eV too low, and that of an oxide of Al and Ti 1.5 eV too high. So a change in the barrier for electrons between insulators was no better than predicting none.", "caveats": ["By our own rule, a cell is partly crystallised if its cations' strongest Bragg peak is over half a perfect crystal's. Glassy ones have 0.15 to 0.4 of it, and some lie between.", "The hybrid's gaps of these glasses can miss those of real films by about 2 eV either way. Silica's is 9.9 eV against a measured 8.9 (Afanas'ev and Stesmans, 2000), and MgO's barriers on GaN are 2.3 eV for holes and 0.1 for electrons, against a measured 1.2 and 2.8 (Supardan and colleagues, 2019)."], "quench_ps": 13.8, "partly_crystallised": false, "density_g_cm3": 3.114, "optical_permittivity_zz": 3.078, "gap_ev": {"r2scan": 3.553, "hse06": 4.607, "dielectric_dependent_pbe0": 6.077, "dielectric_dependent_pbe0_with_vibrations": 6.053}, "cations": {"Nb": {"anions_around": 5.222, "median_bond_angstrom": 1.931}, "Si": {"anions_around": 4.0, "median_bond_angstrom": 1.623}}, "largest_force_left_ev_angstrom": 0.042, "structure_from_learned_potential": {"lattice_angstrom": [[11.938, 0.0, 0.0], [0.0, 11.938, 0.0], [0.0, 0.0, 11.938]], "sites_fractional": [["Nb", 0.8221, 0.8241, 0.3144], ["O", 0.8324, 0.9094, 0.9175], ["O", 0.1761, 0.8787, 0.1849], ["O", 0.5345, 0.018, 0.6887], ["Nb", 0.7422, 0.7757, 0.8679], ["Si", 0.588, 0.1179, 0.6149], ["Si", 0.2492, 0.3777, 0.0869], ["Nb", 0.3529, 0.6242, 0.9713], ["O", 0.5588, 0.6359, 0.1545], ["O", 0.1632, 0.8563, 0.8437], ["O", 0.8147, 0.3265, 0.6195], ["Si", 0.7046, 0.3809, 0.2441], ["O", 0.2913, 0.6131, 0.8286], ["O", 0.4333, 0.4885, 0.291], ["O", 0.8951, 0.5376, 0.8628], ["Si", 0.1219, 0.7796, 0.9455], ["Si", 0.4626, 0.6143, 0.251], ["O", 0.5321, 0.1393, 0.4965], ["Nb", 0.0257, 0.9817, 0.5056], ["O", 0.7495, 0.5088, 0.2615], ["O", 0.7136, 0.3256, 0.3696], ["O", 0.9704, 0.4804, 0.2778], ["O", 0.5725, 0.2313, 0.6873], ["O", 0.5691, 0.9469, 0.0028], ["O", 0.364, 0.0296, 0.3655], ["Nb", 0.3042, 0.8964, 0.4886], ["O", 0.6751, 0.6309, 0.8501], ["O", 0.8906, 0.9094, 0.195], ["Si", 0.9609, 0.6389, 0.7997], ["Nb", 0.1674, 0.5164, 0.771], ["Nb", 0.9139, 0.9558, 0.0425], ["O", 0.3661, 0.3367, 0.1404], ["O", 0.8782, 0.3428, 0.9553], ["O", 0.4535, 0.7561, 0.9869], ["Nb", 0.7408, 0.4118, 0.5048], ["Nb", 0.5682, 0.8369, 0.3674], ["O", 0.0783, 0.4219, 0.8681], ["Nb", 0.5127, 0.9617, 0.8351], ["O", 0.9668, 0.129, 0.5273], ["O", 0.871, 0.7352, 0.7748], ["Nb", 0.2185, 0.7484, 0.2256], ["O", 0.4874, 0.8527, 0.2142], ["O", 0.0663, 0.9416, 0.6486], ["O", 0.1818, 0.087, 0.8087], ["O", 0.6643, 0.2537, 0.9759], ["O", 0.0589, 0.6715, 0.89], ["Si", 0.6209, 0.5223, 0.9087], ["O", 0.1541, 0.97, 0.43], ["O", 0.3527, 0.657, 0.1787], ["O", 0.7094, 0.7627, 0.0194], ["O", 0.4923, 0.5445, 0.9485], ["O", 0.4604, 0.8673, 0.4846], ["Si", 0.864, 0.5485, 0.324], ["O", 0.1031, 0.6358, 0.2075], ["O", 0.9166, 0.8988, 0.4294], ["Si", 0.964, 0.4479, 0.939], ["Nb", 0.546, 0.2793, 0.8359], ["O", 0.7099, 0.813, 0.4348], ["O", 0.7824, 0.3201, 0.1508], ["O", 0.5999, 0.994, 0.346], ["O", 0.2897, 0.0234, 0.6014], ["O", 0.0254, 0.845, 0.0165], ["O", 0.5478, 0.1228, 0.1748], ["O", 0.223, 0.727, 0.0205], ["O", 0.2599, 0.0481, 0.0279], ["O", 0.2577, 0.8205, 0.6142], ["Si", 0.0607, 0.5096, 0.18], ["O", 0.8449, 0.5228, 0.4564], ["Nb", 0.4877, 0.1084, 0.3458], ["Nb", 0.2189, 0.9529, 0.7241], ["O", 0.2759, 0.4907, 0.0153], ["Nb", 0.8567, 0.1741, 0.6355], ["O", 0.0403, 0.5895, 0.6994], ["Nb", 0.5646, 0.7855, 0.0973], ["O", 0.2243, 0.4328, 0.6717], ["O", 0.9962, 0.4993, 0.0604], ["O", 0.4084, 0.3093, 0.8617], ["Si", 0.4531, 0.3644, 0.2402], ["O", 0.7017, 0.4705, 0.0071], ["O", 0.5807, 0.3711, 0.193], ["Si", 0.7583, 0.3469, 0.0194], ["O", 0.1607, 0.4176, 0.1832], ["O", 0.5054, 0.6856, 0.3569], ["O", 0.6171, 0.42, 0.8193], ["O", 0.8831, 0.6817, 0.3053], ["O", 0.7694, 0.0583, 0.074], ["O", 0.6893, 0.8154, 0.23], ["O", 0.9013, 0.1488, 0.7692], ["Nb", 0.6243, 0.0945, 0.0473], ["O", 0.7228, 0.0942, 0.6049], ["O", 0.1928, 0.2774, 0.0142], ["Nb", 0.1611, 0.1272, 0.9633], ["O", 0.2618, 0.7812, 0.376], ["O", 0.013, 0.0755, 0.0151], ["O", 0.5417, 0.1139, 0.8912], ["O", 0.4448, 0.2645, 0.3288], ["O", 0.3679, 0.9297, 0.8125], ["O", 0.623, 0.8492, 0.7999], ["O", 0.6215, 0.4727, 0.5525]]}, "structure_after_r2scan": {"lattice_angstrom": [[11.453, -0.373, -0.523], [-0.373, 12.535, -0.138], [-0.523, -0.138, 11.601]], "sites_fractional": [["Nb", 0.8068, 0.838, 0.2978], ["O", 0.8051, 0.8912, 0.9018], ["O", 0.2028, 0.8729, 0.1253], ["O", 0.5742, 0.0092, 0.6827], ["Nb", 0.7149, 0.748, 0.8595], ["Si", 0.6115, 0.1266, 0.6343], ["Si", 0.2366, 0.377, 0.0964], ["Nb", 0.3372, 0.5973, 0.9663], ["O", 0.5729, 0.6531, 0.1826], ["O", 0.163, 0.8557, 0.8365], ["O", 0.902, 0.347, 0.6412], ["Si", 0.7317, 0.3946, 0.2718], ["O", 0.2704, 0.5801, 0.81], ["O", 0.4584, 0.484, 0.2979], ["O", 0.8732, 0.5381, 0.8691], ["Si", 0.1158, 0.7659, 0.9192], ["Si", 0.4609, 0.6042, 0.2507], ["O", 0.5914, 0.1403, 0.4968], ["Nb", 0.01, 0.0042, 0.5], ["O", 0.7577, 0.5224, 0.2608], ["O", 0.7705, 0.371, 0.4067], ["O", 0.9876, 0.5221, 0.2808], ["O", 0.5314, 0.2094, 0.6946], ["O", 0.568, 0.9341, 0.9987], ["O", 0.3662, 0.0447, 0.3834], ["Nb", 0.2933, 0.9126, 0.4842], ["O", 0.6505, 0.604, 0.8513], ["O", 0.9033, 0.8977, 0.1793], ["Si", 0.9231, 0.6223, 0.7789], ["Nb", 0.1264, 0.5062, 0.7425], ["Nb", 0.9185, 0.9294, 0.0247], ["O", 0.3636, 0.3406, 0.1474], ["O", 0.8681, 0.3487, 0.9638], ["O", 0.4488, 0.7324, 0.9734], ["Nb", 0.831, 0.4581, 0.5461], ["Nb", 0.5363, 0.8305, 0.3701], ["O", 0.0537, 0.4246, 0.8555], ["Nb", 0.529, 0.9485, 0.8224], ["O", 0.9748, 0.1452, 0.5404], ["O", 0.8347, 0.7147, 0.7588], ["Nb", 0.2595, 0.7671, 0.1963], ["O", 0.4462, 0.8275, 0.2023], ["O", 0.0457, 0.9514, 0.6432], ["O", 0.195, 0.0804, 0.8119], ["O", 0.6594, 0.2463, 0.9998], ["O", 0.054, 0.6671, 0.8321], ["Si", 0.6041, 0.4998, 0.9178], ["O", 0.1339, 0.9841, 0.4222], ["O", 0.3532, 0.6217, 0.1512], ["O", 0.7011, 0.746, 0.0191], ["O", 0.48, 0.526, 0.9644], ["O", 0.4515, 0.8657, 0.4967], ["Si", 0.8774, 0.5833, 0.3198], ["O", 0.1366, 0.6533, 0.2003], ["O", 0.8769, 0.9352, 0.4166], ["Si", 0.9526, 0.453, 0.9399], ["Nb", 0.5276, 0.2522, 0.8518], ["O", 0.6888, 0.7895, 0.4072], ["O", 0.8034, 0.3348, 0.1757], ["O", 0.5746, 0.9763, 0.3524], ["O", 0.2906, 0.0282, 0.607], ["O", 0.0092, 0.8123, 0.9861], ["O", 0.5652, 0.1128, 0.1888], ["O", 0.2173, 0.7054, 0.994], ["O", 0.269, 0.087, 0.0444], ["O", 0.2293, 0.8347, 0.5967], ["Si", 0.0799, 0.5327, 0.1837], ["O", 0.8799, 0.578, 0.458], ["Nb", 0.4997, 0.112, 0.3524], ["Nb", 0.2118, 0.9569, 0.7228], ["O", 0.2561, 0.4693, 0.0025], ["Nb", 0.9093, 0.204, 0.6725], ["O", 0.9666, 0.554, 0.6701], ["Nb", 0.5584, 0.7791, 0.0922], ["O", 0.1655, 0.4218, 0.6387], ["O", 0.0071, 0.5139, 0.0571], ["O", 0.3864, 0.256, 0.8889], ["Si", 0.4644, 0.36, 0.2542], ["O", 0.6951, 0.4598, 0.0218], ["O", 0.5989, 0.3581, 0.2225], ["Si", 0.7559, 0.3465, 0.0407], ["O", 0.1686, 0.4356, 0.196], ["O", 0.4537, 0.685, 0.359], ["O", 0.5838, 0.3959, 0.8319], ["O", 0.8762, 0.7077, 0.2847], ["O", 0.7836, 0.0505, 0.069], ["O", 0.6754, 0.8684, 0.2038], ["O", 0.9942, 0.186, 0.802], ["Nb", 0.6338, 0.0806, 0.0553], ["O", 0.7509, 0.1496, 0.6776], ["O", 0.1584, 0.278, 0.0305], ["Nb", 0.1567, 0.1357, 0.9609], ["O", 0.256, 0.8199, 0.3501], ["O", 0.0213, 0.0451, 0.0008], ["O", 0.5617, 0.0962, 0.8904], ["O", 0.4508, 0.2593, 0.3374], ["O", 0.3752, 0.9285, 0.8], ["O", 0.5907, 0.8138, 0.7854], ["O", 0.7134, 0.4947, 0.6127]]}, "run_times": ["r²SCAN and HSE06 on the channel's crystal in our DFT code (8 atoms): 8 s on 16 vCPUs (Intel Xeon).", "melt and quench of the insulator on the channel with PET-MAD, 10 runs (279 atoms): 1,383 to 2,145 s each on 16 vCPUs (AMD EPYC).", "r²SCAN relaxation of the stack in our DFT code, 10 runs (375 atoms): 219 to 672 s each on 16 vCPUs (AMD EPYC, Intel Xeon).", "melt, quench and vibrations of the glass with PET-MAD, on its energy's gradient, 6 runs (99 atoms): 3,130 to 3,443 s each on 4 vCPUs (AMD EPYC).", "r²SCAN relaxation of the glass in our DFT code, 6 runs (99 atoms): 164 to 548 s each on 16 vCPUs (AMD EPYC, Intel Xeon).", "levels of the glass in our DFT code, once with HSE06 and twice with dielectric-dependent PBE0, 6 runs (99 atoms): 202 to 544 s each on 16 vCPUs (AMD EPYC, Intel Xeon)."]}